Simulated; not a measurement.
{"formula": "AgBiO2", "space_group": "P2_1/m", "property": "large polarons", "method": {"name": "r²SCAN+rVV10, by Fröhlich's model and Feynman's solution of it, from the band masses, the Born charges and the vibrations at Γ, with the response to a field in r²SCAN", "program": "dft", "known_error": "In our tests on six simple semiconductors and halides, the electrons' coupling lay within 20% of the value that follows from measurements in five (listed by Devreese, arXiv:cond-mat/0004497) and was half of it in CuCl (whose measured phonon we took from memory), and holes, edges of d or f bands and compounds of Pb, Bi or Po weren't tested."}, "notes": ["Spin–orbit coupling is left out. Where an edge is made of the levels of Bi, other than s levels, it can change that carrier's mass severalfold, and the other values change with the mass.", "Masses are in electron masses, at the polar phonons' energy from each band edge, and α is the Fröhlich coupling. The model leaves out short-range forces, which can trap a carrier whatever its α.", "Here k is in the reciprocal vectors of the cell that is given.", "The remaining notes are on the crystal's structure and ground state.", "r²SCAN+rVV10 puts Cu's and Ag's filled d levels too high, so such a compound's gap is typically 0.8 to 1.5 eV too narrow, and can close.", "With spin–orbit coupling a gap in r²SCAN+rVV10 is usually too narrow, so it needn't be nearer the real one than the gap without."], "caution": "The crystal's structure or ground state is in some doubt; see the notes after the results.", "structure": {"cell": {"a": 5.816, "b": 3.49, "c": 6.735, "beta": 101.22}, "sites": [["Ag", "2e", 0.1952, 0.25, 0.092], ["Bi", "2e", 0.7326, 0.25, 0.3838], ["O", "2e", 0.0933, 0.25, 0.3735], ["O", "2e", 0.3113, 0.25, 0.8201]], "relaxed_in": "r²SCAN+rVV10", "starting_structure": "a calculated one from the Alexandria database"}, "values": {"electron_frohlich_coupling": 1.25, "electron_polaron_binding_meV": 55, "electron_polaron_mass_m_e": 0.6, "hole_frohlich_coupling": null, "hole_polaron_binding_meV": null, "hole_polaron_mass_m_e": null, "mean_longitudinal_polar_phonon_meV": 43}, "ground_state": {"method": "r²SCAN+rVV10", "program": "dft", "energy_above_hull_meV_per_atom": 48, "magnetic_order": "none"}, "notes_on_the_results": {"notes": ["ε∞ is 6.21 and ε₀ is 18.4, and 1/ε∞ − 1/ε₀, as a mean over directions, is 0.0975. The longitudinal polar modes that screen most lie between 28 and 75 meV.", "Electrons, at a point near k = (0.38, 0, 0.14): the conductivity mass is 0.47, and α uses ⟨√m⟩² = 0.50. Summed over the polar modes, α is 1.25, and with a mean phonon of 43 meV the length √(ħ/2mω) is 13.3 Å. The polaron is bound by 54.8 meV, and its mass is 0.60. With the band's anisotropy, the coupling is taken to add to the polaron's mass as α = 1.39 would in a round band. By direction and band, the masses run from about 0.33 to 1.0 or more, so one mass stands for them only roughly.", "Holes, at the zone-boundary point k = (0.5, 0, 0): the conductivity mass is 3.3, and α uses ⟨√m⟩² = 4.4. Summed over the polar modes, α is 3.92, and with a mean phonon of 43 meV the length √(ħ/2mω) is 4.5 Å. The polaron is bound by 178 meV, and its mass is 12. With the band's anisotropy, the coupling is taken to add to the polaron's mass as α = 4.83 would in a round band. By direction and band, the masses run from about 1.4 to 12 or more, so one mass stands for them only roughly. So heavy a carrier, with so short a length, may really be a small polaron, which this model doesn't describe. None of these numbers for the holes counts as a value, since in r²SCAN+rVV10 another valley at a point near k = (0, 0.14, 0), or a flat stretch of the band, lies within 0.05 eV of their edge, and the model leaves that out.", "The remaining notes are on the crystal's structure and ground state.", "Another structure of this formula, one from the Materials Project in space group P2_1/m too but with its atoms arranged differently, lies 22 meV per atom below the crystal."]}, "run_times": {"this_property": ["r²SCAN+rVV10 finite-difference Γ-point phonons with their ground state (8 atoms, 100 k-points): 49 s on 16 vCPUs (Intel Xeon).", "r²SCAN DFPT permittivity and Born charges with their ground state (8 atoms, 100 k-points, further k-points of its own for the field's response): 17 s on 16 vCPUs (Intel Xeon).", "r²SCAN+rVV10 single point with band energies (8 atoms, 72 k-points, bands at 197 k-points): 7 s on 16 vCPUs (Intel Xeon).", "r²SCAN+rVV10 single point with band energies, 5 runs (8 atoms, 72 k-points): from 6 s (bands at 1 k-point) to 15 s (bands at 105 k-points) on 4 vCPUs (Intel Xeon), summing to 51 s.", "Together these used 23 vCPU-minutes."]}}